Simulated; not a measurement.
{"formula": "MoN", "space_group": "P6_3mc", "property": "the elastic constants, and the bulk, shear and Young's moduli", "method": {"name": "small strains, starting from the crystal as relaxed in r²SCAN", "program": "VASP 6.6.1", "run_in": "r²SCAN", "as_run": ["VASP strained the relaxed crystal, in r²SCAN."], "in_general": "The cell is strained slightly along each independent direction, its atoms are relaxed, and the elastic constants are read from the stresses, in the ground state's own method and magnetic order. The moduli are Hill's means for a dense polycrystal at 0 K. They say how a perfect crystal gives at first, and nothing of when it yields or breaks. Our DFT code, VASP or ABINIT gives the forces and stresses, and our own scripts fit the constants to them. Outside our DFT code they also relax the atoms, and they correct VASP's stress for its cutoff."}, "notes": ["VASP strained the relaxed crystal, in r²SCAN."], "caution": "Some of these results are doubtful; see the notes after them.", "values": {"bulk_modulus_in_GPa": null, "shear_modulus_in_GPa": null, "Young's_modulus_in_GPa": null}, "structure": {"cell": {"a": 5.735, "c": 5.642}, "sites": [["Mo", "2a", 0, 0, 0], ["Mo", "6c", 0.4858, 0.5142, 0.0062], ["N", "2b", "1/3", "2/3", 0.7308], ["N", "6c", 0.1665, 0.8335, 0.2624]], "relaxed_in": "r²SCAN", "starting_structure": "a measured one from the Crystallography Open Database"}, "notes_on_the_results": {"notes": ["Stiffness: no reliable result. Two cells with opposite strains lie on average 4.31 meV per atom lower than they would if their stress were linear in the strain, so the stresses give no reliable elastic constants. That happens where a strain of that size tips the atoms towards another arrangement.", "A linear fit to the stresses all the same gives, in GPa, C₁₁ = 530, C₁₂ = 204, C₁₃ = 235, C₃₃ = 749, C₄₄ = 267 (atoms relaxed under strains of about 2%, x along a and y in the plane of a and b). Hill's mean of those gives a bulk modulus of 345 GPa and a shear modulus of 209 GPa. These numbers may be far off, and don't count as results."]}, "run_times": {"this_calculation": ["The learned potential PET-OMat, finite-difference Hessian to precondition DFT's relaxation, 5 runs (16 atoms): 10 to 14 s each on 4 vCPUs, summing to 61 s.", "VASP, r²SCAN relaxation in a fixed cell for the elastic constants, 3 runs (16 atoms, 10×10×10 k-mesh): from 10 min (3 steps) to 19 min (4 steps) on 16 vCPUs, summing to 44 min.", "VASP, r²SCAN relaxation in a fixed cell for the elastic constants, 2 runs (16 atoms, 10×10×10 k-mesh): 2.2 h (15 steps) and 3.1 h (16 steps) on 32 vCPUs (AMD EPYC).", "VASP, r²SCAN single point for the elastic constants (16 atoms, 10×10×10 k-mesh): 3.5 min on 16 vCPUs (Intel Xeon).", "Together these used 181 vCPU-hours."]}}